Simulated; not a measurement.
{"formula": "BaInGe2", "space_group": "Pnma", "property": "optical response and colour of a metal", "method": {"name": "r²SCAN", "program": "dft", "known_error": "In our tests on 21 metals, its reflectance near 633 nm missed the measured one by 4 percentage points in the median, but by 19 to 28 in copper, TiN and AuAl₂, and in an earlier test by 38 in VN."}, "notes": ["The spectrum is that of independent particles, without local fields or spin–orbit coupling. The free electrons' damping isn't calculated, but taken as 0.1 eV. The transitions between bands are smeared by 0.1 eV, and their lifetimes, which would smooth peaks and dips, are left out.", "A reflectance is a flat surface's at normal incidence, and the colour is that of its mirror reflection in daylight. They and ε are means over polarisations. The film is free-standing and has that mean ε, and the sunlight is AM1.5G. The sphere is far smaller than the wavelength, and a value for a range is a mean over photon energy. The dip is the lowest clear local minimum from 390 to 750 nm, and its place is only rough.", "The lowest plasmon is taken as the first energy at which ε₁ rises through zero with an ε₂ under 2, or under 5 if that zero is sharp. The strongest peak of energy loss can lie far higher. Over 8 eV ε₁ often grazes zero, so the plasmon can be many eV wide, and another zero could have counted. Its energy hasn't been tested against measurement."], "structure": {"cell": {"a": 9.32, "b": 4.057, "c": 11.93}, "sites": [["Ba", "4c", 0.1589, 0.25, 0.1172], ["In", "4c", 0.4582, 0.25, 0.901], ["Ge", "4c", 0.1177, 0.25, 0.7943], ["Ge", "4c", 0.2785, 0.25, 0.3924]], "relaxed_in": "r²SCAN", "starting_structure": "a calculated one from the Alexandria database"}, "values": {"unscreened_plasma_energy_of_free_electrons_eV": 2.44, "least_unscreened_plasma_energy_over_polarisations_eV": 1.21, "polarisation_of_plasmon_and_onset": "along b", "lowest_plasmon_eV": 11.49, "interband_onset_eV": null, "reflectance_percent": {"450 nm": 52, "550 nm": 56, "633 nm": 53, "650 nm": 52}, "permittivity_at_633_nm": {"ε1": 8.5, "ε2": 24}, "dip_in_reflectance": {"wavelength_nm": 410, "reflectance_percent": 51}, "interband_ε2": {"0.5 eV": 43, "0.75 eV": 27, "1 eV": 22, "1.25 eV": 21, "1.5 eV": 19, "2 eV": 24, "3 eV": 16, "5 eV": 5.9}, "colour_CIELAB": {"L*": 79, "a*": -3, "b*": 2, "C*": 4}, "sunlight_absorbed_by_an_opaque_piece_percent": 47, "daylight_through_a_10_nm_film_percent": 19, "width_of_hyperbolic_range_eV": 0.0, "absorption_of_a_small_sphere_in_water_um2_per_um3": {"400 to 700 nm": 13, "700 to 1350 nm": 5.1}, "mean_interband_ε2_from_800_to_2500_nm": 25}, "ground_state": {"method": "r²SCAN", "program": "dft", "energy_above_hull_meV_per_atom": 110, "magnetic_order": "none"}, "notes_on_the_results": {"notes": ["The free electrons' plasma energy is 2.44 eV (1.6 along a, 3.7 along b and 1.2 along c). The plasmon is given for light polarised along b, where the crystal conducts best. That polarisation's ε₁ first rises through zero at 1.10 eV, but with an ε₂ of 23 that is too damped to count as a plasmon. The lowest zero that is sharp, or has little loss, is the plasmon at 11.49 eV.", "Up to 8 eV, the mean ε₂ of the transitions between bands has a local peak of 25 at 2.1 eV. For light polarised along b, the ε₂ of the transitions between bands is already over 1 at 0.3 eV, the lowest energy that is looked at, so no onset is given. A clear window, in which it stays under 1 just above the plasmon, is looked for only where the plasmon lies under 5 eV.", "At 633 nm, depending on the polarisation, it reflects 55% along a, 55% along b and 48% along c, a contrast of 7 points.", "The absorption of a small sphere of it in water has no strong, clear peak between 0.5 and 5 eV, but rises to 90 μm² per μm³ by 5 eV. The sphere's plasmon needs ε₁ near −3.5 and a small ε₂.", "From 2.24 eV to 3.40 eV, ε₁ is negative for one polarisation and positive for another, and that is the widest of several such stretches. But to count as hyperbolic it has to be larger in size than ε₂ in both, and no such range is 0.05 eV wide. Within that stretch it comes nearest at 3.00 eV, where ε is −1.3 + 15i along a, −5.3 + 18i along b and 2.9 + 14i along c."]}, "run_times": {"this_property": ["r²SCAN single point with independent-particle optics (16 atoms, 144 k-points, 72-point k-mesh for the optics, 247 bands, k·p interpolation between the k-points): 78 s on 16 vCPUs (Intel Xeon)."]}}